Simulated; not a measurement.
{"step": "SiH(CH3)3* → Si(CH3)3* + H*", "covered_by": "Cl*, 6 in the cell, or 5.9 a nm²", "face": "Ru(0001)", "about": "Part of a network of reactions for the thermal atomic layer deposition of Ru on itself. The slab was cut from the crystal at rev-vdW-DF2's lattice (a = 2.711, c = 4.276 Å), and is 6.4 Å thick, with its lowest 50% of atoms held. In rev-vdW-DF2's tests of this slab with Cl, CO and an adatom, a finer k-mesh than the energies' moved an energy of adsorption by up to 0.01 eV (0.5%), a wider cell (where the site was the same) by 0.01 eV (0.6%), and more held layers by 0.07 eV (3.3%), where the percentages are of those energies' mean size.", "method": "Plane-wave PAW DFT in our DFT code. rev-vdW-DF2 made the structures and vibrations, from starts that learned potentials proposed, and r²SCAN+rVV10, optB88-vdW and RPBE are single points on those structures. optB88-vdW is close kin to rev-vdW-DF2, so their agreement shows little. RPBE has no dispersion, so it binds large fragments too weakly, to the slab and to each other. A star marks what is adsorbed. Energies are electronic, with no zero-point energy unless they say so. PET-MAD ran with D3 dispersion. The slab is Ru64, with its lowest 32 atoms held, in a cell of 1.02 nm² by 25 Å, with a dipole correction. Its k-mesh is 2×2 shifted for structures and 3×3 shifted for energies, which are extrapolated from a Gaussian smearing of 0.2 eV. Each energy had a search for lower electronic states. rev-vdW-DF2's also tested for a magnet, and the other methods have spin only where it found one. In a bond or a structure the slab's atoms are marked (s) and the layer's (l), and z is from the slab's highest atom under the layer alone. Atoms count as bonded within 1.22 times the sum of their covalent radii plus 0.1 Å, and hollows of different stacking aren't told apart. Wavenumbers are with the slab held still, so by the reduced mass the stretch of a bond to one of its atoms is too low, by up to about half where that atom is much the lighter. The layer is held still too, so the stretch of a heavy atom's bond to one of its light atoms can be several times too low. The layer's copies are spectators, and whatever the equation names is added to them. Every structure has that same count, which stay whole on the slab but are arranged anew, and its energy is taken against the layer alone, as its own search arranged it, which needn't be the lowest way. What is added can squeeze the spectators into the rest of a small cell, which can cost more than on a wide face at this coverage. Only a metal atom that is added, bare or in a complex, may bond to spectators, and not if one of its ligands is their like. Any other bond to one counts as another species, and so as another step. Whether such a layer would form, or last at a process's temperature, isn't tested here. Each reactant and product is at its lowest found, in a cell of its own with the whole layer. But SiH(CH3)3* was sought by landing the free molecule, so a lower form may lie behind a barrier. A path may pass through such a form, and the values still count from the given one.", "the_layer_alone_in_rev-vdW-DF2": {"copies_by_their_bonds": {"Cl to 3 Ru": 4, "Cl to 2 Ru": 2}}, "search": "The learned potential PET-MAD began 18 scans and 40 guesses with the bonds half made, tried tops in 80 further arrangements of the spectators, and refined the lowest. DFT tried 3 of its lowest paths, and a lower one may exist. Moves between sites, of the spectators too, are taken to be faster than the step.", "known_errors": ["Against 15 barriers of small molecules on Ru, Rh, Ir and NiAl, derived from measurements (three are those of functionals that match molecular beams, one of them RPBE), the mean absolute error was 0.41 eV (46% of the mean size) in rev-vdW-DF2, 0.50 (55%) in r²SCAN+rVV10, 0.35 (39%) in optB88-vdW and 0.16 (18%) in RPBE. On average rev-vdW-DF2 put the 7 from the gas 0.56 eV (77%) too low, the 5 splittings on the surface 0.29 eV (31%) too low and the 3 recombinations 0.28 eV (22%) too high. In rev-vdW-DF2, 29 differences between them of over 0.2 eV (0.87 on average) were 58% off, and 86% had the right sign. So rev-vdW-DF2 missed our pass mark (0.2 eV and 25%, with differences under 50% off and 85% right in sign). RPBE met it. Trends between faces are barely tested. No measured case had a halogen, a precursor or a large ligand, or was on Mo or a silicide.", "That check is of clean faces. Among spectators only two values were checked, water's binding among O on Ru and CO's barrier to burning among O on Rh (with 0.44 of a layer, against the measured 0.5), and the mean absolute error was 0.18 eV (20% of the mean size) in rev-vdW-DF2, 0.33 (37%) in r²SCAN+rVV10, 0.18 (21%) in optB88-vdW and 0.27 (30%) in RPBE. These are too few for a pass.", "A lower arrangement may exist. A fragment that is no step's reactant has seldom had such a start.", "Of 161 random states and tops on covered faces, a search twice as long from another seed found one lower by over 0.1 eV for 29 (18%), by 1.12 eV at most, and only a higher one for 25. It found one for 1 of the 2 that had none.", "In 14 random cases with no spin in the narrower cells, VASP's r²SCAN+rVV10 gave the saddles' heights over their two ends within 0.008 eV of this program's on average (1.0% of their mean size), and 0.04 eV at worst."], "outcome": "The top is a saddle that was converged on DFT's forces, with a negative curvature along its mode. DFT relaxations from its two sides gave the structures before and after it. Those could stop at 0.05 eV/Å, so either may be a shelf and no true minimum.", "top_above_the_reactants_eV": {"covered": {"rev-vdW-DF2": 0.26, "r²SCAN+rVV10": 0.19, "optB88-vdW": 0.35, "RPBE": 0.69, "range": "0.50 eV, 134% of their mean size (0.16 eV without RPBE)"}}, "top_above_the_free_molecule_eV": {"covered": {"rev-vdW-DF2": -0.46, "r²SCAN+rVV10": -0.68, "optB88-vdW": -0.52, "RPBE": 1.09, "range": "1.77 eV, 257% of their mean size (0.22 eV without RPBE)", "signs": "differ, but only by RPBE's"}, "clean": {"rev-vdW-DF2": -0.29, "r²SCAN+rVV10": -0.41, "optB88-vdW": -0.38, "RPBE": 0.35}}, "rise_of_the_top_from_the_clean_face_eV": {"rev-vdW-DF2": -0.18, "r²SCAN+rVV10": -0.27, "optB88-vdW": -0.14, "RPBE": 0.74, "range": "1.01 eV, 304% of their mean size (0.13 eV without RPBE)", "signs": "differ, but only by RPBE's"}, "rates": {"about": "By transition-state theory, at kT/h over the highest in free energy of the top and the two sides, with no tunnelling, diffusion or count of equivalent paths. Where two fragments meet, a constant is per site, and is to be multiplied by both coverages. The adsorbate's atoms vibrate harmonically on a rigid slab, with imaginary modes and those under 50 cm⁻¹ raised to that, which understates the entropy of what is loosely bound. They leave out the layer's own vibrations and the entropy of its arrangements. The products apart have no energy here, so no rise to them is counted.", "°C": [200, 300, 400], "forward": {"rev-vdW-DF2_zero_point_change_to_the_top_eV": -0.03, "rev-vdW-DF2_prefactor_over_the_top_at_300_°C_per_s": "7.9e+11", "log10_rate_constant_per_s": {"rev-vdW-DF2": [9.4, 9.8, 10.1], "r²SCAN+rVV10": [10.2, 10.5, 10.7], "optB88-vdW": [8.4, 9.0, 9.4], "RPBE": [4.8, 6.0, 6.9], "range": [5.4, 4.5, 3.8], "range_without_RPBE": [1.8, 1.5, 1.3]}}, "from_the_gas": {"about": "Of an ideal gas that is trapped at every collision, and then either leaves or takes this step, on 15 sites a nm². It assumes a free way to where the path begins, which may be a ready hole in the layer, so the real chance may be orders of magnitude lower.", "collisions_per_site_and_s_at_10_Pa": [9400.0, 8500.0, 7900.0], "log10_chance_per_collision_if_the_way_in_is_free": {"rev-vdW-DF2": [-0.6, -1.2, -1.7], "r²SCAN+rVV10": [0.0, -0.1, -0.3], "optB88-vdW": [-0.2, -0.8, -1.3], "RPBE": [-17.0, -14.9, -13.3], "range": [17.0, 14.8, 13.0], "range_without_RPBE": [0.6, 1.1, 1.4]}}}, "in_rev-vdW-DF2": {"apart": {"SiH(CH3)3*": "H to 1 Ru", "H*": "H to 3 Ru"}, "along_the_path": {"before": {"eV_against_the_top_on_the_structures_mesh": -0.22, "parting_Si5–H6_Å": 1.59, "bonded": "H to 1 Ru"}, "top": {"eV_against_the_top_on_the_structures_mesh": 0.0, "parting_Si5–H6_Å": 1.75, "bonded": "Si to 1 Ru; H to 1 Ru"}, "after": {"eV_against_the_top_on_the_structures_mesh": -0.13, "parting_Si5–H6_Å": 2.55, "bonded": "Si to 1 Ru; H to 3 Ru"}}, "at_the_top": {"bonds_to_the_slab_Å": {"Si5–Ru(s)": [2.71], "H6–Ru(s)": [1.68]}, "own_bonds_Å": {"C1–Si5": 1.88, "Si5–H6": 1.75, "Si5–C7": 1.88, "Si5–C11": 1.89}, "bader_charge_e": 0.12, "bader_charges_e": {"C1": -0.71, "Si5": 2.51, "C7": -0.7, "C11": -0.7}, "work_function_eV": {"the_layer_alone": 5.26, "with_it": 4.76}, "wavenumbers_cm-1": "70i 86 96 123 144 153 217 232 247 253 277 287 295 595 649 666 687 715 740 789 817 839 842 1225 1228 1241 1342 1391 1398 1402 1406 1419 1758 2752 2923 2933 2937 3006 3013 3041 3065 3075", "to_the_nearest_spectators_Å": ["H9–Cl(l) 2.61", "H3–Cl(l) 2.66", "H3–Cl(l) 2.67"], "structure_Å": "C1 0.00 0.00 3.71; H2 0.01 -0.39 4.74; H3 1.03 0.01 3.34; H4 -0.38 1.03 3.75; Si5 -1.19 -1.11 2.78; H6 -1.90 -0.10 1.55; C7 -2.74 -1.01 3.84; H8 -2.45 -1.37 4.85; H9 -3.57 -1.63 3.48; H10 -3.08 0.03 3.93; C11 -0.58 -2.90 2.88; H12 -0.07 -3.03 3.85; H13 0.19 -3.22 2.14; H14 -1.42 -3.61 2.83; Ru(s) -1.37 -0.74 0.09; Cl(l) -4.16 -3.66 1.96; Cl(l) 2.51 -1.73 1.98; Cl(l) 1.47 2.24 1.94"}}, "notes": ["On the clean face, the saddle's mode hardly changes the reacting Si–H distance, so it's mainly another motion, such as a turn, a slide or an approach to the slab.", "The two faces' tops are bound in unlike ways, so their difference includes a change of path.", "In RPBE the reactant lies above the free molecule at this structure, so barriers and rates from that state mean little there."], "doubts": ["The barrier to getting through the layer from the gas has no estimate here, and may be what limits this step."], "run_times": ["a search for a fragment's layers with the learned potential PET-MAD (77 atoms): 969 s on 16 vCPUs (AMD EPYC).", "anneals by molecular dynamics, and relaxations with a learned potential, and not DFT (70 atoms): 92 s on one shared H100.", "relaxations with a learned potential, and not DFT (70 atoms): 1 s on one shared H100.", "rev-vdW-DF2 relaxation of a slab in our DFT code, 4 runs (70 atoms): 33 to 39 s each on 16 vCPUs (AMD EPYC).", "rev-vdW-DF2 single point on a slab in our DFT code, with a search for lower electronic states, 4 runs (70 to 84 atoms): 27 to 337 s each on 16 vCPUs (AMD EPYC, Intel Xeon).", "a search for a fragment's poses with the learned potential PET-MAD (78 atoms): 871 s on 16 vCPUs (Intel Xeon).", "a search for a step's saddles with the learned potential PET-MAD, 2 runs (78 to 84 atoms): 1,145 to 2,767 s each on 16 vCPUs (AMD EPYC).", "a search for a fragment's poses among spectators with the learned potential PET-MAD (84 atoms): 478 s on 16 vCPUs (Intel Xeon).", "rev-vdW-DF2 search for a saddle and its ends in our DFT code, with the learned potential PET-MAD choosing the steps (84 atoms): 1,738 s on 16 vCPUs (Intel Xeon).", "r²SCAN+rVV10 single point on a slab in our DFT code, with a search for lower electronic states, 2 runs (70 to 84 atoms): 141 to 166 s each on 16 vCPUs (AMD EPYC).", "optB88-vdW single point on a slab in our DFT code, with a search for lower electronic states, 2 runs (70 to 84 atoms): 41 to 98 s each on 16 vCPUs (AMD EPYC, Intel Xeon).", "RPBE single point on a slab in our DFT code, with a search for lower electronic states, 2 runs (70 to 84 atoms): 38 to 156 s each on 16 vCPUs (AMD EPYC, Intel Xeon).", "rev-vdW-DF2 force constants of an adsorbate by finite differences in our DFT code, 3 runs (84 atoms): 464 to 898 s each on 16 vCPUs (AMD EPYC, Intel Xeon)."]}